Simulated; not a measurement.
{"material": "amorphous Hf₇₉Y₂₁ oxynitride with 8% N", "nominal_atomic_percent": {"Hf": 27.99, "N": 5.17, "O": 59.4, "Y": 7.44}, "how_its_cells_were_made": "The learned potential PET-MAD-S 1.6 cooled 6 melts of about 97 atoms (starting temperature 4100 to 4500 K) at 97 to 270 K/ps, with its pressure corrected to DFT's, to 45% of their starting temperature, and then to 300 K in a few ps. VASP, in r²SCAN+rVV10 without spin, then relaxed each glass's atoms and volume at 0 K. Springs kept the hot anions from pairing. So fast a quench leaves more disorder than a real glass has, and the composition may really crystallise or unmix.", "cell": "Number 4 of 6. One cell's values scatter about the glass's.", "atoms_in_the_cell": {"Hf": 27, "N": 5, "O": 57, "Y": 7}, "structure": {"method": "A learned potential's quench, last relaxed in r²SCAN+rVV10 by our DFT code.", "cubic_cell_side_angstrom": 10.631, "positions_angstrom": {"Hf": [[2.63, 7.45, 4.04], [5.89, 9.16, 9.45], [4.51, 3.65, 5.54], [6.42, 1.62, 3.4], [5.63, 5.81, 9.42], [7.4, 9.2, 4.26], [8.16, 4.07, 6.4], [3.23, 3.14, 8.69], [10.3, 8.81, 9.5], [10.11, 2.77, 9.08], [10.62, 8.8, 2.71], [7.93, 7.28, 1.04], [5.05, 8.67, 2.04], [4.75, 0.09, 6.63], [10.38, 7.78, 6.28], [2.28, 9.12, 0.67], [6.09, 5.98, 3.83], [9.19, 5.51, 3.77], [9.85, 1.11, 3.73], [1.27, 3.95, 3.46], [8.61, 0.36, 6.73], [4.34, 3.89, 1.64], [8.94, 5.83, 8.94], [1.09, 0.48, 7.04], [5.4, 7.54, 6.55], [2.66, 7.84, 7.96], [1.7, 2.27, 0.81]], "N": [[1.64, 7.89, 9.8], [4.41, 9.17, 7.9], [10.38, 0.93, 5.7], [4.28, 9.3, 0.24], [5.98, 10.51, 2.56]], "O": [[8.92, 10.02, 2.87], [3.7, 2.75, 10.62], [6.03, 2.68, 1.59], [8.24, 9.05, 10.44], [8.17, 2.44, 10.0], [7.56, 5.54, 2.33], [4.12, 6.51, 8.28], [10.23, 3.81, 4.71], [9.82, 4.48, 10.22], [8.81, 9.12, 5.79], [4.27, 1.59, 7.99], [4.97, 4.18, 3.58], [2.28, 4.32, 1.73], [4.7, 5.43, 0.52], [9.44, 7.58, 8.12], [4.41, 6.94, 3.12], [5.14, 5.64, 5.65], [1.51, 3.72, 9.86], [2.77, 0.18, 6.02], [6.3, 3.16, 6.4], [0.77, 10.5, 3.36], [9.24, 7.37, 2.89], [3.21, 9.3, 2.83], [6.39, 0.44, 10.08], [6.51, 7.52, 8.3], [0.77, 8.2, 4.56], [5.14, 3.95, 8.92], [1.52, 7.53, 2.0], [3.42, 7.78, 5.82], [0.11, 9.56, 0.75], [10.48, 1.75, 0.15], [6.97, 7.27, 5.13], [9.81, 0.08, 8.45], [1.81, 5.66, 4.4], [7.59, 4.51, 4.52], [1.26, 6.59, 7.08], [7.37, 5.08, 7.91], [9.51, 6.09, 5.68], [0.93, 9.12, 7.51], [7.51, 5.65, 10.41], [8.41, 2.01, 2.46], [4.87, 1.58, 4.82], [6.7, 0.25, 7.45], [6.08, 7.67, 0.32], [2.48, 3.03, 4.79], [8.6, 2.34, 7.42], [2.33, 0.48, 0.25], [9.74, 7.0, 10.63], [10.31, 4.82, 2.23], [3.41, 1.99, 2.27], [3.18, 4.19, 7.0], [1.24, 2.28, 7.9], [0.72, 2.17, 2.66], [9.92, 4.46, 7.71], [7.78, 0.76, 4.76], [5.69, 9.37, 5.37], [6.81, 7.93, 2.74]], "Y": [[0.97, 5.78, 0.49], [8.28, 3.79, 1.1], [6.5, 2.25, 8.53], [1.1, 4.55, 6.4], [8.47, 0.48, 0.58], [2.71, 0.83, 3.91], [4.63, 0.88, 0.71]]}}, "density": {"method": "The volume that VASP's r²SCAN+rVV10 gave after the learned potential's quench.", "known_error": "It was 4% from the measured density (root mean square) in 45 oxide glasses and dense films.", "g_per_cm3": 8.88}, "thermal_conductivity": {"method": "Calculated by the harmonic theory of Allen and Feldman, in r²SCAN+rVV10 without spin, by our plane-wave PAW DFT code. That relaxed the cell's atoms again at its volume, to 0.003 eV/Å, and found its force constants by perturbation theory, at 500 eV and Γ. They were interpolated to 4×4×4 wavevectors, with the long-ranged forces of the Born charges. A mode's diffusivity sums its couplings to the others by the heat flux, and we gave that sum's delta function a Gaussian's standard deviation of 1.1 meV, which is four spacings of the lower half of the modes. The modes have Bose–Einstein statistics, and the structure is frozen at every temperature. Anharmonicity, the long free paths of sound waves, any electrons' heat and a film's interfaces are left out.", "known_error": "It usually reads low, and it failed its check on films. For about 55 bulk oxide glasses at room temperature, it gave a median 0.8 of the measured value, and 0.65 to 1.1 for eight in ten. About a quarter of those were measured as diffusivities, which we multiplied by our own heat capacities. For 19 oxide and nitride films the median was 0.8 too, but that range was 0.5 to 1.6, and it predicted the changes between one laboratory's films no better than assuming none. In–Zn and In–Ga–Zn oxides read 0.45 to 0.75, and no oxide of Hf or Zr could be checked. Other temperatures are nearly unchecked, and the cold values can be much lower still, as Si₃N₄'s was at 100 K.", "at_300_k_w_per_m_k": 0.851, "along_x_y_and_z_at_300_k_w_per_m_k": [0.868, 0.817, 0.869], "by_temperature_w_per_m_k": {"100 K": 0.417, "150 K": 0.578, "200 K": 0.7, "250 K": 0.789, "300 K": 0.851, "400 K": 0.929, "500 K": 0.972, "600 K": 0.998}}, "dielectric_response": {"method": "Perturbation theory in r²SCAN+rVV10 by our DFT code, on a shifted 2×2×2 mesh, with the ions' part from the harmonic modes at Γ. One soft mode can dominate that part in a cell.", "known_error": "These weren't themselves checked against measurements. In 356 oxide cells both constants were a median 2% above those of a method in VASP, whose static constant erred by about 25% against measured oxides. That one was 1.6 to 1.8 times too high for five of nine films with much La or Zr, and only 0.4 to 0.6 of the four highest measured constants, those of Nb₂O₅, SrTa₂O₆, LaLuO₃ and a bismuth borate.", "electronic_dielectric_constant": 4.6, "static_dielectric_constant": 21.1, "mean_born_charges_e": {"Hf": 4.93, "N": -3.06, "O": -2.55, "Y": 3.91}}, "notes_on_the_results": {"remarks": ["1 of the 6 melts showed Bragg peaks at first, and ended amorphous only when cooled again, faster."]}, "run_times": ["r²SCAN+rVV10 relaxation, perturbation theory with a field and Allen–Feldman sums in our DFT code (96 atoms): 926 s on 16 vCPUs (AMD EPYC)."]}